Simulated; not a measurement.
{"formula": "GdTaO4", "space_group": "C2/c", "property": "a calculation that gave no result", "of": {"calculation": "a search for hops in a learned potential", "settings": {"ion": "O", "by": "interstitial"}}, "method": {"name": "a search for hops in a learned potential, for the crystal as relaxed in r²SCAN", "program": "UPET 0.3.1, and the DFT code"}, "notes": ["The remaining notes are on the crystal's structure and ground state.", "In a wide-gap oxide of Ti, V, Nb, Ta, Mo or W, the gap in r²SCAN is typically 0 to 15% below the measured edge of absorption, by our tests.", "r²SCAN can choose the wrong magnetic order, or give one to a crystal that really has none."], "structure": {"cell": {"a": 7.053, "b": 11.089, "c": 5.087, "beta": 130.35}, "sites": [["Gd", "4e", 0, 0.1317, 0.25], ["Ta", "4e", 0, 0.6006, 0.25], ["O", "8f", 0.1547, 0.2916, 0.6608], ["O", "8f", 0.2394, 0.4685, 0.2074]], "relaxed_in": "r²SCAN", "starting_structure": "a calculated one from the Materials Project"}, "ground_state": {"method": "r²SCAN", "program": "dft", "energy_above_hull_meV_per_atom": 0, "magnetic_order": "antiferromagnetic"}, "notes_on_the_results": {"notes": ["No barrier is given for interstitial O, since the search in the learned potential failed to reach the saddle of a hop that may decide the barrier. So DFT had no sound path to calculate. The search ran in the learned potential PET-OMat, in a supercell of 72 atoms that repeats every 10.2 Å, with the crystal's lattice held. The interstitial and its saddles were then relaxed again in a cell of 288 atoms (15.1 Å), whose energies are given. The potential has no notion of charge. The interstitial can rest in several forms. Form A is at (0.24, 0.21, 0.11), with 1 Ta at 2.05 Å and 1 O at 1.50 Å. Form B, which is 0.13 eV higher, is a pair of O atoms 2.04 Å apart that share one O1 site. Form C, which is 0.48 eV higher, is at (0.09, 0.12, 0.83), with 1 Ta at 2.07 Å, 3 Gd at 2.47 to 2.86 Å, 1 O at 2.03 Å and 2 more O at 2.41 to 2.46 Å. Energies are counted from the interstitial's lowest form. The interstitial's lowest hops are one from form A to form A, in which 2 atoms move, but not in step, by 2.76 and 0.87 Å, with its saddle at 0.31 eV (1.16 in the smaller cell); one from form B to form B, in which 3 atoms move together, by 2.18, 0.77 and 0.77 Å, at 0.32 eV (0.66 in the smaller cell); one from form B to form B, in which 3 atoms move, but not in step, by 1.39, 0.77 and 0.77 Å, at 0.42 eV; one from form B to form C, in which 2 atoms move, but not in step, by 1.12 and 0.77 Å, at 0.87 eV in the smaller cell; one from form B to form C, in which 3 atoms move, but not in step, by 2.86, 1.68 and 1.30 Å, at 1.01 eV in the smaller cell. A saddle that is given only for the smaller cell couldn't be followed into the larger. Of 40 candidate hops, 19 were followed to a saddle. As the potential relaxes them, without DFT, the hops that it followed to a saddle cross the crystal along [101] at 0.42 eV, which fails a check and may be far off. That figure doesn't count as a value. Halfway along, and roughly relaxed by the potential in the smaller cell, 3 hops whose saddles weren't reached lie at 0.16 eV (though its saddle is probably over 0.45), 0.54 eV and 0.56 eV. The search broke down there, so that is no result. 2 of their bands had their highest images at 6.92 eV and 16.02 eV when given up, which is no result either. Every barrier, place, length and energy here, but the perfect crystal's, comes from structures that the learned potential relaxed and DFT didn't. Fixed settings of the search for hops, unless a run says otherwise: BFGS relaxes the defect's forms to 0.015 eV/Å or for 150 steps, whichever comes first. Each hop is first relaxed halfway along, in up to 5 of the roomiest ways past the atoms in between. Only hops that may bear on a barrier, and a few more, get a band, by one of those ways. Another way gets one only if its middle lies below that band's top, so a lower way can be missed. A band starts with 5 to 9 images between its ends, and has springs of 1 eV/Å² and the improved tangent. FIRE moves it to 0.3 eV/Å or for 25 steps, and then, with its top image climbing and looser limits for the others, to 0.04 eV/Å or for 80 steps. A band that passes a resting place is split there. A top image that hasn't settled is then moved on its own, by BFGS. A hop is given up if its ends relax to other places, if over 0.12 eV/Å is left on its top image, or if an atom jumps over 2.2 Å between images. In a larger cell BFGS relaxes each form and saddle to 0.01 eV/Å or for 110 steps, with a saddle kept from moving along its band. Any band still running 120 minutes into the search is stopped, and so is any relaxation at 180 minutes. Within one search, any second potential only recalculates the energies, with no atom moved, and its figures aren't given here."]}, "run_times": {"this_calculation": ["The learned potential PET-OMat, relaxations and nudged elastic bands for an interstitial's hops, then single points of the smaller cell in MACE-MPA-0 (73 atoms, at least 19 paths, minima and saddles relaxed again with 289 atoms): 51 min on 16 vCPUs (Intel Xeon)."]}}